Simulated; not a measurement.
{"formula": "InAl3P4", "space_group": "P-43m", "property": "a dopant's or impurity's charge states, levels and formation energy", "of": {"defect": "Ga on Al's site"}, "series": ["Guests on Al's site in InAl3P4 (P-43m)", "Ga on Al's site in different crystals"], "results": {"r²SCAN": {"method": {"name": "r²SCAN supercell at one k-point, searched from several starting structures in PBEsol, corrected for its size, and set against HSE06's band edges, with the energies of the states that are stable or nearly so from a larger supercell of 96 atoms", "program": "VASP 6.6.1 for the supercells and the alignment of the band edges, and our DFT code for the host's permittivities, gap in HSE06 and competing phases, with our own scripts for the search, the relaxations and the size correction", "known_error": "As it's run here, against 16 measured levels of s and p elements on a site (12 in Si or Ge), this method was 0.09 eV off on average, or 7% of the gap (34% at worst), where guessing mid-gap is 31% off. That passed our mark. It gave no value for 2 more. The tests of the method as it's run here weren't blind: the calculation, and our rules for which values count, were refined after results on those cases had been seen, though nothing was fitted to them. Formation energies were checked only for 8 interstitial 3d metals in Si, and were 0.43 eV (16%) from measured ones on average, and mostly too low.", "formation_energies": "They are VASP's, all lowered by 0.01 eV, which is our DFT code's difference from it on single points at a charge of 0, each with its own elements. That is because VASP's PAW files here are lighter."}, "values": {"host_band_gap_in_HSE06_eV": 2.4, "stable_charges": [0], "transition_levels": [], "formation_energy_with_fermi_level_at_valence_band_top_eV": {"0": 0.04}, "formation_energy_with_fermi_level_in_mid_gap_eV": 0.04, "growth_for_these_energies": {"favours_the_defect": "most", "chemical_potentials_from_elements_at_0_K_eV": {"Ga": -1.05, "Al": -1.49}, "in_equilibrium_with": ["the phases into which the crystal would decompose, in its place", "solid GaP from the Materials Project", "solid AlP from the Materials Project"]}}, "bader_charges": {"method": "Bader's partition of r²SCAN's density in our DFT code, on VASP's structures and spins, in units of e. They are usually much smaller than formal charges.", "by_the_cell's_charge": {"0": {"guest": 0.93, "atom_that_it_replaces": 2.2, "nearest_neighbours": [{"element": "P", "count": 4, "mean_charge": -1.57, "in_the_perfect_crystal": -1.89}]}}}, "second_code": {"method": "Our DFT code repeated the stable states in r²SCAN as single points on VASP's structures and spins, with its own PAW files and its own energies of the elements. It then searched each for a lower electronic state, with the spin free and the atoms held. The structures, the band edges, any change in a larger supercell and any hydrogen-like estimate are taken from the first calculation, so those aren't checked.", "formation_energy_from_the_elements_in_mid_gap": {"VASP_eV": 0.49, "dft_eV": 0.49, "difference_as_percent": -1.4}, "search_by_charge": {"0": "It found no state more than 0.05 eV lower."}}}, "HSE06": {"method": {"name": "HSE06 supercell at one k-point, with the atoms relaxed from where r²SCAN left them after a search in PBEsol, and corrected for its size, with r²SCAN's changes of energy in a larger supercell of 96 atoms", "program": "Our DFT code, after the semilocal runs in VASP 6.6.1, with our own scripts for the search, the relaxations and the size correction", "known_error": "As it's run here, against 18 measured levels of s and p elements on a site (13 in Si or Ge), this method was 0.08 eV off on average, or 9% of the gap (36% at worst), and mostly too high, where guessing mid-gap is 32% off. That passed our mark. The tests of the method as it's run here weren't blind: the calculation, and our rules for which values count, were refined after results on those cases had been seen, though nothing was fitted to them."}, "values": {"host_band_gap_eV": 2.4, "stable_charges": [0], "transition_levels": []}}, "DD-RSH-CAM": {"method": {"name": "DD-RSH-CAM supercell at one k-point, with the atoms relaxed from where r²SCAN left them after a search in PBEsol, and corrected for its size, with r²SCAN's changes of energy in a larger supercell of 96 atoms", "program": "Our DFT code, after the semilocal runs in VASP 6.6.1, with our own scripts for the search, the relaxations and the size correction", "known_error": "As it's run here, against 16 measured levels of s and p elements on a site (13 in Si or Ge), this method was 0.10 eV off on average, or 10% of the gap (42% at worst), and mostly too high, where guessing mid-gap is 31% off. That passed our mark. It gave no value for 2 more. The tests of the method as it's run here weren't blind: the calculation, and our rules for which values count, were refined after results on those cases had been seen, though nothing was fitted to them."}, "values": {"host_band_gap_eV": 2.55, "stable_charges": [0], "transition_levels": []}}}, "agreement": "The functionals r²SCAN, HSE06 and DD-RSH-CAM agree that this defect stays neutral, with no donor or acceptor level. These results aren't independent: the hybrids start from r²SCAN's structures and spins, or from each other's, and try no other charge, and r²SCAN takes HSE06's band edges.", "formation_energy_from_the_elements_in_mid_gap": {"about": "The guest comes from its element at 0 K, and any atom that it replaces returns to its own, so no compound limits their chemical potentials. The Fermi level is in the middle of HSE06's gap, and each method has its own lowest charge there. The elements have r²SCAN's structures and magnetic orders in each method, but for weak moments and moves worth under 0.05 eV, and any change that r²SCAN found in a larger supercell is added in each. Unless it's noted otherwise, the r²SCAN and rev-vdW-DF2 values are VASP's, shifted by our DFT code's difference from it on single points in r²SCAN. The HSE06 value comes from the same code and supercells as its levels, with no dispersion forces. The rev-vdW-DF2 value comes from single points in VASP on r²SCAN's structures and spins, at each charge within 0.5 eV of the lowest in r²SCAN. HSE06's and rev-vdW-DF2's formation energies haven't been checked against measurements.", "r²SCAN": {"program": "VASP, shifted towards our DFT code", "charge": 0, "energy_eV": 0.49}, "HSE06": {"program": "our DFT code", "charge": 0, "energy_eV": 0.47, "by_charge_with_fermi_level_at_valence_band_top_eV": {"0": 0.47}}, "rev-vdW-DF2": {"program": "VASP, shifted towards our DFT code", "charge": 0, "energy_eV": 0.53}, "agreement": {"on_the_sign": "they agree", "spread_eV": 0.06, "spread_as_percent_of_the_mean_size": 12}}, "explaining_quantities": {"about": "These are for the first supercell, and the charges that came out stable, except those whose energy is only an estimate. Each functional relaxes from the last one's structure, and stops once it's predicted to gain under 8 meV more (16 in r²SCAN, after its first step), so distances may be a few hundredths of an Å off its own minimum, or still the last one's. One k-point can split bonds that should be equal, by as much as 6% for a soft centre in a narrow gap, and so a splitting of that size doesn't show a real distortion. A guest's move off its site may be false too. Orbitals are Kohn–Sham ones at the supercell's one k-point, which misses the band edges, and count from that functional's own valence-band top with no correction for the cell's charge, so they aren't transition levels. The nearest atoms needn't all be bonded.", "host_band_edges_on_r²SCAN's_structure_with_the_mean_potentials_aligned": {"r²SCAN": {"valence_band_top_eV": 0.0, "conduction_band_bottom_eV": 2.06}, "HSE06": {"valence_band_top_eV": -0.28, "conduction_band_bottom_eV": 2.12}}, "host_static_permittivity_in_r²SCAN_principal_values": [10.2, 10.2, 10.2], "r²SCAN": {"moments_and_shares": "within VASP's atomic spheres", "nearest_atoms_of_the_replaced_atom_Å": {"P": [2.38, 2.38, 2.38, 2.38]}, "by_charge": {"0": {"no_atom_moved_in_this_functional": true, "nearest_atoms_Å": {"P": [2.39, 2.39, 2.39, 2.39]}, "guest_off_its_site_Å": 0.0, "largest_move_of_a_host_atom_Å": 0.01, "the_cell's_moment_μB": 0, "highest_filled_orbital": {"eV": -0.39, "percent_on_the_guest": 1}, "lowest_empty_orbital": {"eV": 2.44, "percent_on_the_guest": 9}}}}, "HSE06": {"moments_and_shares": "Hirshfeld's and Voronoi's, in our DFT code", "nearest_atoms_of_the_replaced_atom_Å": {"P": [2.38, 2.38, 2.38, 2.39]}, "by_charge": {"0": {"no_atom_moved_in_this_functional": true, "nearest_atoms_Å": {"P": [2.39, 2.39, 2.39, 2.39]}, "guest_off_its_site_Å": 0.0, "largest_move_of_a_host_atom_Å": 0.01, "the_cell's_moment_μB": 0, "highest_filled_orbital": {"eV": -0.43, "percent_on_the_guest": 1}, "lowest_empty_orbital": {"eV": 2.82, "percent_on_the_guest": 3}}}}, "DD-RSH-CAM": {"moments_and_shares": "Hirshfeld's and Voronoi's, in our DFT code", "nearest_atoms_of_the_replaced_atom_Å": {"P": [2.38, 2.38, 2.38, 2.38]}, "by_charge": {"0": {"no_atom_moved_in_this_functional": true, "nearest_atoms_Å": {"P": [2.39, 2.39, 2.39, 2.39]}, "guest_off_its_site_Å": 0.0, "largest_move_of_a_host_atom_Å": 0.01, "the_cell's_moment_μB": 0, "highest_filled_orbital": {"eV": -0.44, "percent_on_the_guest": 1}, "lowest_empty_orbital": {"eV": 2.98, "percent_on_the_guest": 3}}}}}, "structure": {"host": {"relaxed_in": "r²SCAN", "relaxed_by": "our DFT code", "cell": {"a": 5.579}, "sites": [["In", "1a", 0, 0, 0], ["Al", "3c", 0, 0.5, 0.5], ["P", "4e", 0.261, 0.261, 0.261]], "starting_structure": "an ordered model of a disordered alloy, made by putting other elements into a structure from the Materials Project or the Crystallography Open Database and relaxing it with the learned potential PET-OMat"}, "defect_in_r²SCAN": {"supercell_vectors_Å": [[-5.579, -5.579, 5.579], [-5.579, 5.579, 5.579], [-5.579, 0.0, -11.159]], "the_16_nearest_atoms_from_the_guest_by_charge_Å": {"0": [["P", 1.46, -1.34, -1.34], ["P", -1.46, 1.34, -1.34], ["P", -1.46, -1.34, 1.34], ["P", 1.46, 1.34, 1.34], ["Al", 2.79, -2.79, 0.0], ["Al", -2.79, -2.79, 0.0], ["Al", 2.79, 0.0, -2.79], ["Al", -2.79, 0.0, -2.79], ["Al", 2.79, 2.79, 0.0], ["Al", -2.79, 0.0, 2.79], ["Al", 2.79, 0.0, 2.79], ["In", 0.0, -2.79, -2.79], ["Al", -2.79, 2.79, 0.0], ["In", 0.0, -2.79, 2.79], ["In", 0.0, 2.8, 2.79], ["In", 0.0, 2.8, -2.79]]}}}, "notes": {"on all the methods": ["Charges from +2 to −2 were calculated, in a supercell of 48 atoms whose images lie 9.7 Å apart. There, at one mean-value k-point, away from Γ, VASP relaxed 20 defect structures with PBEsol, and then, with r²SCAN, the best at each charge that the defect held. A relaxation stops, often at its first step in the second functional, once it is predicted to gain under 4 meV more in the first or 8 meV in the second (16 after its first step), and that gain is counted. One that runs out of steps may have up to 50 meV left. The size correction (after Kumagai and Oba) uses a static permittivity of 10.2. Of the structures in PBEsol, 4 began from random distortions, at a charge of 0. Where PBEsol left other forms near the best there, the lowest few were relaxed in r²SCAN too. That stage found no clearly lower state that is counted.", "At a charge of 0, it has 4 P at 2.39 Å, where Al had 4 P at 2.38 Å.", "An electron that might trap itself beside it wasn't sought.", "Only the nearest neighbours are listed, so longer bonds may be left out.", "Every value leaves out spin–orbit coupling, which in r²SCAN narrows the host's gap by 0.04 eV (2%).", "The host was relaxed with its symmetry kept. On a coarser k-mesh that both codes took, VASP's gap with the supercell's PAW files differs from our DFT code's in HSE06 by +0.001 eV (+0.1%), and in DD-RSH-CAM by +0.004 eV (+0.1%).", "DD-RSH-CAM's share of exact exchange comes from the electronic permittivity in r²SCAN, and wasn't made self-consistent. Fitted to the screening in the random-phase approximation on r²SCAN's bands, its inverse range is 1.23 Å⁻¹.", "The search can still miss a lower structure. In 91 settled defects of a random sample, twelve further random starting structures at each charge that they held lowered the least energy at some Fermi level by over 0.1 eV in 11, in r²SCAN's first supercell. The median of those falls was 0.4 eV (17% of the gap), and the largest 1.9 eV. Counting unstable charges too, 27 of 424 states fell by over 0.1 eV. This record's values include no such further random structures.", "To scale any error here, 0.1 eV is 4.2% of this crystal's gap in HSE06. The tests and other runs of ours that the methods' notes cite mostly used earlier builds of the programs."], "on r²SCAN": ["Aligned by the mean electrostatic potential, HSE06's valence-band top lies 0.28 eV below r²SCAN's, and its conduction-band bottom 0.06 eV above r²SCAN's, whose gap is 2.06 eV with the supercell's settings. Unless it is said below, a deep level stays put while those edges move, so its depth changes by that edge's shift.", "With r²SCAN, VASP also relaxed the states that are stable or nearly so in a larger supercell, of 96 atoms whose images lie 13.7 Å apart, and corrected them likewise. That changed their energies by 0.00 eV at 0. The results include those changes, while the structures are the first cell's. Any other charge takes the change of the nearest one that was repeated. Counting from the valence-band top, the first cell alone gave no level in the gap.", "The defect is neutral at every Fermi level, with no level in the gap.", "These energies put the crystal 12 meV per atom above its competing phases of other formulas, which is within the functional's error, so it is taken as level with them, which narrows the chemical potentials' range or fixes them.", "With the Fermi level at the valence-band top, the formation energy is 1.30 eV at a charge of +2. By these runs that charge is never stable, and in a larger cell the defect may not keep it.", "HSE06 often makes so wide a gap too narrow, by a few tenths of an eV or, in the widest, by over 2 eV, so levels may lie further from one edge or both than is given, and one just inside the true gap may be missed. The edges' error also passes into the formation energies of charged states, and of those with a shallow or localised carrier.", "The chemical potentials rest on energies at 0 K in r²SCAN, by our DFT code, of the elements, the host and any competing phases, each relaxed within its symmetry and searched for lower magnetic states in small cells. Those phases were picked from lists of known and predicted crystals by earlier calculations and learned potentials' estimates, so one may have been missed. Unmeasured cells that seem to be only the host with a little of the guest weren't counted.", "The formation energy depends only on the difference between the two chemical potentials, and other pairs may give the same."], "on HSE06": ["Our DFT code then relaxed the perfect cell and two of the defect's structures in HSE06, on the same lattice. The perfect cell's atoms moved by up to 0.01 Å, which gained 0.00 eV, and the defect's structures were given the same moves beforehand. The valence-band top and the gap of 2.40 eV are HSE06's by our DFT code for the crystal's own cell, whose atoms were relaxed likewise, but on a k-mesh and with its symmetry kept. That hardly changed the gap.", "At each structure's end our DFT code searched for a lower electronic state, with the net spin free. The atoms were held in that search, so it can miss a state that is lower only once they have moved. For the states that count it found none more than 0.03 eV lower.", "With r²SCAN, VASP also relaxed the states that are stable or nearly so in a larger supercell, of 96 atoms whose images lie 13.7 Å apart, and corrected them likewise. That changed their energies by 0.00 eV at 0. HSE06 wasn't run in that cell, and its energies at those charges are given the same changes. Any other charge takes the change of the nearest one that was repeated.", "The defect is neutral at every Fermi level, with no level found in the gap. No positive state was found to be stable in the gap. No negative state was found to be stable in the gap.", "Counting from the valence-band top, the study from r²SCAN's energies, in the same gap, has no level in the gap.", "The defect's own relaxation in HSE06 gained 0.02 eV at +2 and 0.00 eV at 0.", "HSE06 often makes so wide a gap too narrow, by a few tenths of an eV or, in the widest, by over 2 eV, so levels may lie further from one edge or both than is given, and one just inside the true gap may be missed."], "on DD-RSH-CAM": ["Our DFT code then relaxed the perfect cell and two of the defect's structures in DD-RSH-CAM, on the same lattice. The perfect cell's atoms hardly moved. The valence-band top and the gap of 2.55 eV are DD-RSH-CAM's by our DFT code for the crystal's own cell, whose atoms were relaxed likewise, but on a k-mesh and with its symmetry kept. That hardly changed the gap. DD-RSH-CAM's share of exact exchange falls from 100% at short range to 13% at long range, which is the inverse of the crystal's electronic permittivity, and is half way between at 0.4 Å.", "At each structure's end our DFT code searched for a lower electronic state, with the net spin free. The atoms were held in that search, so it can miss a state that is lower only once they have moved. For the states that count it found none more than 0.03 eV lower.", "With r²SCAN, VASP also relaxed the states that are stable or nearly so in a larger supercell, of 96 atoms whose images lie 13.7 Å apart, and corrected them likewise. That changed their energies by 0.00 eV at 0. DD-RSH-CAM wasn't run in that cell, and its energies at those charges are given the same changes. Any other charge takes the change of the nearest one that was repeated.", "The defect is neutral at every Fermi level, with no level found in the gap. No positive state was found to be stable in the gap. No negative state was found to be stable in the gap.", "Counting from the valence-band top, the study from r²SCAN's energies, in HSE06's gap of 2.4 eV, has no level in the gap.", "The defect's own relaxation in DD-RSH-CAM gained 0.01 eV at +2 and 0.00 eV at 0."]}, "run_times": ["HSE06 single point, with a search for lower states, in our DFT code (48 atoms): 54 s on 8 vCPUs (AMD EPYC).", "HSE06 relaxation, with a search for lower states, in our DFT code, 3 runs (48 atoms): 34 to 94 s each on 8 vCPUs (AMD EPYC).", "HSE06 band edges of the host in our DFT code, 2 runs (8 atoms): 5 to 9 s each on 16 vCPUs (AMD EPYC).", "HSE06 relaxation of the host's own cell in our DFT code (8 atoms): 13 s on 8 vCPUs (AMD EPYC).", "DD-RSH-CAM single point, with a search for lower states, in our DFT code (48 atoms): 67 s on 8 vCPUs (AMD EPYC).", "DD-RSH-CAM relaxation, with a search for lower states, in our DFT code, 3 runs (48 atoms): 33 to 88 s each on 8 vCPUs (AMD EPYC).", "DD-RSH-CAM band edges of the host in our DFT code, 2 runs (8 atoms): 6 to 10 s each on 16 vCPUs (AMD EPYC).", "DD-RSH-CAM relaxation of the host's own cell in our DFT code (8 atoms): 36 s on 8 vCPUs (Intel Xeon).", "HSE06 single point of a reference in our DFT code, 2 runs (1 to 4 atoms): 11 to 23 s each on 8 vCPUs (AMD EPYC).", "r²SCAN single point, with a search for lower states, in our DFT code, 2 runs (48 atoms): 22 to 83 s each on 8 vCPUs (AMD EPYC, Intel Xeon).", "r²SCAN single point of a reference in our DFT code, 2 runs (1 to 4 atoms): 6 to 7 s each on 8 vCPUs (AMD EPYC, Intel Xeon)."]}